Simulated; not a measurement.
{"formula": "Nd3Ni13B2", "space_group": "P6/mmm", "property": "relaxed structure and ground state", "method": {"name": "vdW-DF-cx", "program": "VASP 6.6.1", "in_general": "The crystal is relaxed with density functional theory in VASP, a plane-wave PAW code, using vdW-DF-cx, a nonlocal van der Waals functional, with spin. DFT starts from a learned potential's guess (PET-MAD or PET-OMat) where that lies near the starting structure, and from the starting structure too where the guess goes far. A few collinear magnetic orders are tried wherever a moment survives, and the relaxation keeps the starting symmetry unless such an order lowers it. All this is at 0 K, for perfectly ordered crystals, without zero-point energy, spin–orbit coupling or a Hubbard U. VASP gives the energies, forces and stresses, and our own optimiser moves the atoms and the cell, with the stress corrected for the finite cutoff.", "caveats": ["Holding 4f in the core can leave false steps in formation energy against La and Lu, which keep it in the valence. We haven't measured them in vdW-DF-cx. A frozen 4f shell overstates the lanthanides' contraction. In our r²SCAN tests against measured cells, insulators' volumes were typically 2% too large with Pr or Nd and 1 to 2% too small with Dy to Tm, against 0.5% too large with Y, La or Lu.", "This functional's exchange is a GGA's, which makes a magnetic insulator's gap far too narrow, or closes it. In our test rev-vdW-DF2 gave NiCl₂ 1.0 eV, where HSE06 gave 4.2.", "Our PAW files hold the 4f electrons of Nd in the core, as those of a trivalent ion, so its 4f moments and levels are left out unless a method treats that shell by name."]}, "notes": ["Nd is calculated as trivalent, with its 4f electrons held in the core, so their moment and levels are left out.", "Holding 4f in the core can leave false steps in formation energy against La and Lu, which keep it in the valence. We haven't measured them in vdW-DF-cx. A frozen 4f shell overstates the lanthanides' contraction. In our r²SCAN tests against measured cells, insulators' volumes were typically 2% too large with Pr or Nd and 1 to 2% too small with Dy to Tm, against 0.5% too large with Y, La or Lu.", "This functional's exchange is a GGA's, which makes a magnetic insulator's gap far too narrow, or closes it. In our test rev-vdW-DF2 gave NiCl₂ 1.0 eV, where HSE06 gave 4.2."], "values": {"volume_Å3_per_atom": 12.86, "density_g_per_cm3": 8.73, "formation_energy_eV_per_atom": -0.39, "band_gap_eV": 0.0, "magnetic_order_without_4f_moments": "ferromagnetic", "net_spin_moment_without_4f_moments_μB_per_formula_unit": 1.12, "largest_atomic_spin_moment_without_4f_moments_μB": 0.24}, "structure": {"cell": {"a": 4.967, "c": 10.834}, "sites": [["Nd", "1a", 0, 0, 0], ["Nd", "2e", 0, 0, 0.3281], ["Ni", "3g", 0.5, 0, 0.5], ["Ni", "4h", "1/3", "2/3", 0.3195], ["Ni", "6i", 0.5, 0, 0.1344], ["B", "2c", "1/3", "2/3", 0]], "relaxed_in": "vdW-DF-cx", "starting_structure": "a measured one from the Crystallography Open Database", "before_relaxation": {"space_group": "P6/mmm", "cell": {"a": 5.005, "c": 10.904}, "sites": [["Nd", "1a", 0, 0, 0], ["Nd", "2e", 0, 0, 0.328], ["Ni", "3g", 0.5, 0, 0.5], ["Ni", "4h", "1/3", "2/3", 0.323], ["Ni", "6i", 0.5, 0, 0.134], ["B", "2c", "1/3", "2/3", 0]]}}, "measured": ["Measured at an unlisted temperature: a = 5.005 Å and c = 10.904 Å (Dopovidi Akademii Nauk Ukrains'koi RSR, Seriya A: Fiziko-Matematichni Ta Tekhnichni Nauki 43, 87, 1981; COD 1510785). The relaxed volume is 2.1% smaller. In the measured cell, the relaxed fractional coordinates put every atom within 0.04 Å of its measured place."], "notes_on_the_results": {"notes": ["Relaxed Nd₃Ni₁₃B₂: space group P6/mmm, 18 atoms in the primitive cell, 12.86 Å³ per atom, 8.73 g/cm³", "Neighbours: Nd1 has 6 B at 2.87 Å, 12 Ni at 2.88 Å and 2 Nd at 3.55 Å. Nd2 has 18 Ni (6 at 2.87, 6 at 3.10 and 6 at 3.25 Å) and 2 Nd at 3.55 and 3.72 Å. Ni1 has 8 Ni (4 at 2.42 and 4 at 2.48 Å) and 4 Nd at 3.10 Å [icosahedron]. Ni2 has 9 Ni (3 at 2.42, 3 at 2.47 and 3 at 2.87 Å) and 3 Nd at 2.87 Å. Ni3 has 2 B at 2.04 Å (89° apart), 6 Ni (2 at 2.47 and 4 at 2.48 Å) and 4 Nd (2 at 2.88 and 2 at 3.25 Å) [1 more Ni at 2.91 Å]. B has 6 Ni at 2.04 Å and 3 Nd at 2.87 Å [BNi₆Nd₃ tricapped trigonal prism].", "Formation energy: −0.390 eV per atom, from double hcp Nd (space group P6_3/mmc), ferromagnetic fcc Ni (space group Fm-3m) and α-rhombohedral B (space group R-3m).", "Magnetism: undecided, since the lowest states are too close to rank with confidence. One has opposed spins and no net moment, and the results here are for another, which is ferromagnetic, with a net moment of 1.12 μB per formula unit (μ₀M = 0.056 T). The moments within atomic spheres, whose radii are about 0.4 of each atom's shortest bond and so grow with it, are Ni1 0.24, Ni2 0.13 μB. DFT often gives a metal weak moments that the real one lacks, so these may not be real. Nd's 4f moment is left out, since its 4f electrons are held in the core.", "No state is clearly lower than this one, of those found from six collinear starts. On the structure relaxed from parallel spins, rougher runs with fewer k-points give the states these energies in meV per magnetic atom, by the share of Ni1–Ni1 pairs that are opposed: all at 10.83 Å, −0.5; parallel, 0; no moments, +2.4. With the full k-points, and relaxed only where that promised a gain, the best other state lies 0.7 meV per magnetic atom lower. That is within these runs' error, and here parallel spins are shown. The atoms that count as magnetic here are 54% of the Ni.", "Band gap (vdW-DF-cx): none, so it is a metal. The density of states at the Fermi level, averaged over about 0.1 eV, is 0.74 per eV per atom. Its spin polarisation is 43%, in favour of the minority spin."]}, "run_times": {"this_calculation": ["The learned potential PET-OMat, first guess at the structure, which DFT may not use (18 atoms): 7 s on 4 vCPUs (AMD EPYC).", "VASP, vdW-DF-cx single point, 11 runs: from 81 s (18 atoms, 147 k-points, light settings) to 34 min (36 atoms, 128 k-points, spin-polarised) on 32 vCPUs, summing to 1.9 h.", "The learned potential PET-OMat, finite-difference Hessian to precondition DFT's relaxation (18 atoms): 10 s on 4 vCPUs (AMD EPYC).", "VASP, vdW-DF-cx relaxation (18 atoms, 108 k-points, spin-polarised, 4 steps): 16 min on 32 vCPUs (Intel Xeon).", "VASP, vdW-DF-cx single point with band energies (18 atoms, 256 k-points, bands at 72 k-points, spin-polarised): 18 min on 32 vCPUs (AMD EPYC).", "Together these used 80 vCPU-hours."]}}